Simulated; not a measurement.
{"material": "ZnO with Na on 25% of the cation sites and Al on 25% of the cation sites, stress-free", "series": ["ZnO with 12 Na on cation sites and 12 X on cation sites, in a cell of 48 formula units, stress-free: the element X changes", "ZnO with n Na on cation sites and n Al on cation sites, in a cell of 48 formula units, stress-free: the number n changes"], "method": "Plane-wave PAW DFT in our DFT code, with static nuclei, in a neutral periodic cell of 48 formula units, Zn24Na12Al12O48. Structures were searched with the learned potential PET-MAD, which also proposed the steps, and relaxed on r²SCAN+rVV10's forces at the k-point (¼, ¼, ¼). Values in r²SCAN, PBEsol and LDA are each relaxed again in that functional, on its own lattice, and HSE06's are single points on the r²SCAN+rVV10 structures. Energies, gaps and charges are taken on four k-points that include Γ, after a search for lower electronic states, which also tries spin in the main method, and in the others if the gap is narrow. A gap is between the last filled and the first empty level there, a defect's included. The smooth cutoff is centred at 570 eV, or 510 eV in HSE06. The cell's size and c/a are free, and it keeps its hexagonal or cubic shape. The cations are in one fixed quasi-random arrangement. Coordinations are Hoppe's effective ones, with their weighted bond lengths. The layered structure is the wurtzite's own cell, relaxed with each column's mean buckling held at zero, so it needn't be a minimum. Rock salt and zinc blende have a quasi-random arrangement of their own. Two cells' levels are lined up by the mean electrostatic potential at their O atoms. There is no vibrational, surface or interface energy.", "known_errors": ["The checks against measurements give mean differences, for r²SCAN+rVV10 unless another method is named. Our marks were set beforehand. A value's is in brackets, and changes between compositions or stresses have to be within 50% of their size, with 80% going the right way.", "The lattice constant a, against AlScN and GaScN films: 0.8% off on 13 values (mark 1%); the changes are 31% off; 9 of 9 go the right way. This met our marks.", "The ratio c/a, against AlScN, AlBN, GaScN and ZnMgO films: 0.9% off on 20 values (mark 1.5%); the changes are 33% off; 12 of 12 go the right way. This met our marks.", "The HSE06 gap, against AlScN, AlBN, AlYN and ZnMgO films: 12% off on 13 values (mark 10%); the changes are 39% off; 7 of 8 go the right way. This missed our marks.", "The dopant's share past which rock salt is lower than wurtzite, against where it first appears in films: 33% off on 4 values (mark 25%). This missed our marks. It's 49% against 35 to 40% in AlScN, 37% against 58% in ZnMgO, and 19% against 30% in AlCrN.", "Other dopants weren't checked, nor the effects of vacancies or strain.", "VASP's r²SCAN+rVV10 differs by 1% on 7 energies (of 339 meV per formula unit on average).", "In undoped crystals, on 33 energies (of 350 meV per formula unit on average), the differences from the RPA are 3% for r²SCAN+rVV10, 5% for r²SCAN, 9% for PBEsol, 6% for LDA and 4% for HSE06.", "A doped cell's stress-free phases are searched twice, the second time harder. So a lower form may remain.", "Another quasi-random arrangement of the dopants changed 36 energies between phases by 5% on average, and 27 meV per formula unit at most."], "energy_over_the_wurtzite_phase_meV_per_formula_unit": {"layered hexagonal (held flat)": {"r²SCAN+rVV10": 42.8, "r²SCAN": 55.1, "PBEsol": 46.3, "LDA": 32.5, "HSE06": 67.8, "methods_agree_on_the_sign": "yes"}, "rock salt": {"r²SCAN+rVV10": -55.0, "r²SCAN": -7.6, "PBEsol": -18.9, "LDA": -57.5, "HSE06": 37.8, "methods_agree_on_the_sign": "no"}, "zinc blende": {"r²SCAN+rVV10": 32.1, "r²SCAN": 31.9, "PBEsol": 27.7, "LDA": 27.5, "HSE06": 33.9, "methods_agree_on_the_sign": "yes"}}, "lowest_of_these": {"r²SCAN+rVV10": "rock salt", "r²SCAN": "rock salt", "PBEsol": "rock salt", "LDA": "rock salt", "HSE06": "wurtzite"}, "changes": {"from": "ZnO, stress-free", "the layered hexagonal (held flat) phase's energy over the wurtzite phase's, in meV per formula unit": {"r²SCAN+rVV10": -64.8, "r²SCAN": -63.7, "PBEsol": -75.4, "LDA": -91.9, "HSE06": -63.4, "methods_agree_on_the_sign": "yes"}, "the rock salt phase's energy over the wurtzite phase's, in meV per formula unit": {"r²SCAN+rVV10": -206.7, "r²SCAN": -213.5, "PBEsol": -243.1, "LDA": -274.2, "HSE06": -225.6, "methods_agree_on_the_sign": "yes"}, "the zinc blende phase's energy over the wurtzite phase's, in meV per formula unit": {"r²SCAN+rVV10": 14.7, "r²SCAN": 13.9, "PBEsol": 13.7, "LDA": 14.3, "HSE06": 11.0, "methods_agree_on_the_sign": "yes"}, "the wurtzite phase's gap, in eV": {"r²SCAN+rVV10": -0.08, "r²SCAN": -0.13, "PBEsol": -0.09, "LDA": -0.07, "HSE06": -0.37, "methods_agree_on_the_sign": "yes"}, "the wurtzite phase's last filled and first empty levels, in eV": {"HSE06": [0.64, 0.28]}}, "phases": {"wurtzite": {"search": "PET-MAD relaxed 51 starts, of which 51 kept this phase, and r²SCAN+rVV10 refined 3.", "r²SCAN+rVV10": {"a_A": 3.268, "c_A": 5.157, "c_over_a": 1.578, "mean_u": 0.3843, "least_and_most_buckling_of_a_column_A": [0.36, 0.82], "volume_per_cation_site_A3": 23.85, "by_element": {"Zn": {"coordination": 3.7, "bond_A": 1.961, "bader_charge_e": 1.28}, "Na": {"coordination": 4.0, "bond_A": 2.204, "bader_charge_e": 0.85}, "Al": {"coordination": 3.7, "bond_A": 1.774, "bader_charge_e": 2.56}, "O": {"coordination": 3.0, "bond_A": 1.892, "bader_charge_e": -1.49}}}, "r²SCAN": {"a_A": 3.279, "c_A": 5.176}, "PBEsol": {"a_A": 3.28, "c_A": 5.184}, "LDA": {"a_A": 3.235, "c_A": 5.115}, "gap_eV": {"r²SCAN+rVV10": 1.13, "r²SCAN": 1.13, "PBEsol": 0.63, "LDA": 0.74, "HSE06": 2.2}}, "layered hexagonal (held flat)": {"r²SCAN+rVV10": {"a_A": 3.483, "c_A": 4.28, "c_over_a": 1.229, "mean_u": 0.5, "least_and_most_buckling_of_a_column_A": [0.0, 0.0], "volume_per_cation_site_A3": 22.48, "by_element": {"Zn": {"coordination": 4.3, "bond_A": 2.017, "bader_charge_e": 1.3}, "Na": {"coordination": 4.6, "bond_A": 2.23, "bader_charge_e": 0.85}, "Al": {"coordination": 4.3, "bond_A": 1.841, "bader_charge_e": 2.57}, "O": {"coordination": 3.7, "bond_A": 1.962, "bader_charge_e": -1.5}}}, "r²SCAN": {"a_A": 3.493, "c_A": 4.295}, "PBEsol": {"a_A": 3.497, "c_A": 4.3}, "LDA": {"a_A": 3.454, "c_A": 4.238}, "gap_eV": {"r²SCAN+rVV10": 1.4, "r²SCAN": 1.45, "PBEsol": 0.93, "LDA": 0.98, "HSE06": 2.57}, "last_filled_and_first_empty_levels'_shifts_from_the_wurtzite_phase_eV": {"HSE06": [-0.19, 0.18]}}, "rock salt": {"search": "PET-MAD relaxed 51 starts, of which 51 kept this phase, and r²SCAN+rVV10 refined 2.", "r²SCAN+rVV10": {"a_A": 4.246, "volume_per_cation_site_A3": 19.14, "by_element": {"Zn": {"coordination": 5.4, "bond_A": 2.104, "bader_charge_e": 1.31}, "Al": {"coordination": 5.4, "bond_A": 1.926, "bader_charge_e": 2.58}, "Na": {"coordination": 5.8, "bond_A": 2.263, "bader_charge_e": 0.85}, "O": {"coordination": 4.9, "bond_A": 2.054, "bader_charge_e": -1.51}}}, "r²SCAN": {"a_A": 4.262}, "PBEsol": {"a_A": 4.267}, "LDA": {"a_A": 4.208}, "gap_eV": {"r²SCAN+rVV10": 2.62, "r²SCAN": 2.59, "PBEsol": 1.88, "LDA": 2.14, "HSE06": 3.82}, "last_filled_and_first_empty_levels'_shifts_from_the_wurtzite_phase_eV": {"HSE06": [-0.89, 0.72]}}, "zinc blende": {"search": "PET-MAD relaxed 51 starts, of which 51 kept this phase, and r²SCAN+rVV10 refined 2.", "r²SCAN+rVV10": {"a_A": 4.571, "volume_per_cation_site_A3": 23.88, "by_element": {"Zn": {"coordination": 3.6, "bond_A": 1.956, "bader_charge_e": 1.27}, "Al": {"coordination": 3.9, "bond_A": 1.783, "bader_charge_e": 2.56}, "Na": {"coordination": 3.9, "bond_A": 2.184, "bader_charge_e": 0.85}, "O": {"coordination": 3.1, "bond_A": 1.896, "bader_charge_e": -1.49}}}, "r²SCAN": {"a_A": 4.587}, "PBEsol": {"a_A": 4.589}, "LDA": {"a_A": 4.527}, "gap_eV": {"r²SCAN+rVV10": 1.12, "r²SCAN": 1.14, "PBEsol": 0.65, "LDA": 0.75, "HSE06": 2.2}, "last_filled_and_first_empty_levels'_shifts_from_the_wurtzite_phase_eV": {"HSE06": [-0.06, -0.06]}}}, "r²SCAN+rVV10_structure_of_the_wurtzite_phase": {"cell_A": [[9.805, 0.0, 0.0], [0.0, 11.321, 0.0], [0.0, 0.0, 10.313]], "fractional_positions": {"Zn": "0.9967 0.9914 0.9950; 0.1765 0.2462 0.9946; 0.0041 0.0006 0.4887; 0.1672 0.2534 0.4958; 0.0049 0.1647 0.7453; 0.1654 0.4196 0.7463; 0.9883 0.6660 0.2477; 0.0017 0.4985 0.5091; 0.0002 0.6678 0.7536; 0.3249 0.1607 0.2402; 0.4947 0.4098 0.2483; 0.4948 0.2503 0.5030; 0.5033 0.9434 0.2574; 0.5075 0.9117 0.7571; 0.8405 0.2484 0.9921; 0.6649 0.0044 0.5001; 0.8399 0.2448 0.5073; 0.6681 0.1650 0.7538; 0.8324 0.4141 0.7489; 0.6727 0.4983 0.0037; 0.8248 0.9158 0.2582; 0.6626 0.4929 0.5096; 0.8338 0.7515 0.5031; 0.6694 0.6736 0.7562", "Na": "0.9990 0.1633 0.2340; 0.1616 0.4216 0.2464; 0.1648 0.9171 0.2276; 0.1580 0.9116 0.7522; 0.3361 0.9987 0.9649; 0.3274 0.0025 0.5036; 0.3438 0.1752 0.7417; 0.5050 0.4244 0.7658; 0.3269 0.4865 0.0056; 0.3356 0.6791 0.7575; 0.6726 0.0008 0.0022; 0.8337 0.7571 0.9981", "Al": "0.9976 0.4950 0.9991; 0.1706 0.7370 0.0137; 0.1526 0.7499 0.4988; 0.5114 0.2541 0.0090; 0.4966 0.7400 0.0067; 0.3373 0.6613 0.2505; 0.3306 0.4960 0.5065; 0.5036 0.7526 0.4979; 0.6725 0.1754 0.2544; 0.8264 0.4214 0.2517; 0.6603 0.6618 0.2573; 0.8364 0.9245 0.7397", "O": "0.9695 0.9838 0.1763; 0.1810 0.2507 0.1777; 0.0010 0.1685 0.4467; 0.1757 0.4359 0.4543; 0.9746 0.0046 0.6778; 0.1510 0.2610 0.6836; 0.0027 0.1646 0.9408; 0.1339 0.4149 0.9397; 0.9635 0.4992 0.1740; 0.1763 0.7130 0.1905; 0.0046 0.6674 0.4385; 0.1488 0.8912 0.4417; 0.9924 0.5049 0.6955; 0.1497 0.7331 0.6631; 0.0293 0.6462 0.9554; 0.1475 0.8799 0.9691; 0.3522 0.0036 0.1837; 0.5248 0.2471 0.1897; 0.3354 0.1894 0.4277; 0.4872 0.4345 0.4454; 0.3504 0.9879 0.7141; 0.5344 0.2570 0.6762; 0.3602 0.1980 0.9531; 0.5202 0.4049 0.9839; 0.3514 0.5153 0.2191; 0.5023 0.7245 0.1916; 0.3357 0.6758 0.4359; 0.5178 0.8948 0.4357; 0.3242 0.5016 0.6731; 0.5213 0.7495 0.6636; 0.3338 0.6814 0.9764; 0.5190 0.8767 0.9434; 0.6718 0.0250 0.2160; 0.8045 0.2745 0.1966; 0.6715 0.1737 0.4273; 0.8350 0.4235 0.4249; 0.6811 0.9955 0.6904; 0.8353 0.2521 0.6953; 0.6627 0.1883 0.9469; 0.8439 0.4272 0.9467; 0.6780 0.5093 0.2134; 0.8083 0.7379 0.2156; 0.6450 0.6681 0.4303; 0.8266 0.9128 0.4475; 0.6907 0.5174 0.6879; 0.8360 0.7658 0.6956; 0.6370 0.6566 0.9474; 0.8445 0.9243 0.9045"}}, "run_times": ["one phase's search with PET-MAD, and its r²SCAN+rVV10 relaxations in our DFT code, 6 runs (96 atoms): 91 to 253 s each on 8 vCPUs (AMD EPYC 9755, Intel Xeon).", "one route's r²SCAN+rVV10 relaxations and elastic bands in our DFT code, with starts and steps from PET-MAD (96 atoms): 4,324 s on 8 vCPUs (Intel Xeon 6975P-C).", "r²SCAN+rVV10 single points in our DFT code, with a search for lower electronic states and Bader charges (96 atoms): 636 s on 8 vCPUs (AMD EPYC 9755).", "the phases, bands and saddle relaxed again in r²SCAN, in our DFT code, with steps from PET-MAD (96 atoms): 443 s on 8 vCPUs (AMD EPYC 9755).", "r²SCAN single points in our DFT code, with a search for lower electronic states (96 atoms): 110 s on 8 vCPUs (AMD EPYC 9755).", "the phases, bands and saddle relaxed again in PBEsol, in our DFT code, with steps from PET-MAD (96 atoms): 833 s on 8 vCPUs (AMD EPYC 9755).", "PBEsol single points in our DFT code, with a search for lower electronic states (96 atoms): 252 s on 8 vCPUs (AMD EPYC 9755).", "the phases, bands and saddle relaxed again in LDA, in our DFT code, with steps from PET-MAD (96 atoms): 895 s on 8 vCPUs (AMD EPYC 9755).", "LDA single points in our DFT code, with a search for lower electronic states (96 atoms): 120 s on 8 vCPUs (AMD EPYC 9755).", "HSE06 single points in our DFT code, with a search for lower electronic states (96 atoms): 40 s on one H100."]}